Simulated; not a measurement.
{"formula": "Y3AgGeS7", "space_group": "P6_3", "property": "spin–orbit splittings at the band edges", "method": {"name": "r²SCAN with spin–orbit coupling", "program": "dft", "known_error": "In our tests on 11 semiconductors with no atom heavier than tellurium, r²SCAN's split-off energies were typically 5% under the measured ones (in Carrier and Wei, arXiv:cond-mat/0403409), while its gaps are usually too narrow, and its spin splittings have had only one test against measurement (Sakano et al., arXiv:1205.3005)."}, "notes": ["The bands, and so the gap, were made self-consistent with spin–orbit coupling, with no atom moved.", "Coordinates of k are in the reciprocal axes of the conventional cell.", "The remaining notes are on the crystal's structure and ground state.", "r²SCAN puts Cu's and Ag's filled d levels too high, so such a compound's gap is typically 0.6 to 1.1 eV too narrow, and can close."], "values": {"r²SCAN_gap_without_the_coupling_eV": 2.33, "r²SCAN_gap_with_the_coupling_eV": 2.33, "valence_top_at": "near k = (0, 0, 0.33)", "conduction_bottom_at": "near k = (0, 0, 0.35)", "valence_spin_splitting_meV": 4, "conduction_spin_splitting_meV": 1}, "structure": {"cell": {"a": 10.01, "c": 5.786}, "sites": [["Ag", "2a", 0, 0, 0], ["Y", "6c", 0.133, 0.3612, 0.3988], ["Ge", "2b", "1/3", "2/3", 0.8139], ["S", "2b", "1/3", "2/3", 0.1921], ["S", "6c", 0.1023, 0.5811, 0.6526], ["S", "6c", 0.1067, 0.2746, 0.9381]], "relaxed_in": "r²SCAN", "starting_structure": "a guess, made by putting other elements into another crystal's structure, and relaxing or resizing it with learned potentials"}, "ground_state": {"method": "r²SCAN", "program": "dft", "energy_above_hull_meV_per_atom": 14, "magnetic_order": "none"}, "notes_on_the_results": {"notes": ["Without the coupling, neither edge is a threefold level that lies clear of the other bands, so no split-off energy is given.", "Spins at the valence edge: the band's two branches lie 3.9 meV apart. The edge lies 0.181 Å⁻¹ from A, where time reversal makes them meet, and 79 meV higher than the band there. That is more than the splitting, so the edge has been moved by something else, and no linear coefficient describes it.", "Spins at the conduction edge: the band's two branches lie 1.1 meV apart. The edge lies 0.158 Å⁻¹ from A, where time reversal makes them meet, and 232 meV lower than the band there. That is more than the splitting, so the edge has been moved by something else, and no linear coefficient describes it."]}, "run_times": {"this_property": ["r²SCAN+SOC single point with band energies (24 atoms, 36 k-points, with a search for the band edges over many further k-points): 1.7 min on 16 vCPUs (AMD EPYC)."]}}